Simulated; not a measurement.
{"formula": "Ga3AlP4", "space_group": "P-43m", "property": "a dopant's or impurity's charge states, levels and formation energy", "of": {"defect": "Er on Ga's site"}, "series": ["Guests on Ga's site in Ga3AlP4 (P-43m)", "Er on Ga's site in different crystals"], "results": {"r²SCAN": {"method": {"name": "r²SCAN supercell at one k-point, searched from several starting structures in PBEsol, corrected for its size, and set against HSE06's band edges, with the energies of the states that are stable or nearly so from a larger supercell of 96 atoms, with the 4f electrons of Er held in the core, as many as Er³⁺ has", "program": "VASP 6.6.1 for the supercells and the alignment of the band edges, and our DFT code for the host's permittivities, gap in HSE06 and competing phases, with our own scripts for the search, the relaxations and the size correction", "known_error": "As it's run here, against 16 measured levels of s and p elements on a site (12 in Si or Ge), this method was 0.09 eV off on average, or 7% of the gap (34% at worst), where guessing mid-gap is 31% off. That passed our mark. It gave no value for 2 more. The tests of the method as it's run here weren't blind: the calculation, and our rules for which values count, were refined after results on those cases had been seen, though nothing was fitted to them. Any level at which the 4f shell of Er gains or loses an electron is missing, and so is any charge that needs one. Formation energies were checked only for 8 interstitial 3d metals in Si, and were 0.43 eV (16%) from measured ones on average, and mostly too low.", "formation_energies": "They are VASP's, all raised by 0.08 eV, which is our DFT code's difference from it on single points at a charge of 0, each with its own elements. That is because VASP's PAW files here are lighter."}, "values": {"host_band_gap_in_HSE06_eV": 2.29, "stable_charges": [0], "transition_levels": [], "formation_energy_with_fermi_level_at_valence_band_top_eV": {"+1": 2.89, "0": 2.33, "-1": 4.89, "-2": 7.67}, "formation_energy_with_fermi_level_in_mid_gap_eV": 2.33, "growth_for_these_energies": {"favours_the_defect": "most", "chemical_potentials_from_elements_at_0_K_eV": {"Er": -2.61, "Ga": 0.0}, "in_equilibrium_with": ["solid GaP from the Materials Project", "solid ErP from the Materials Project"]}}, "bader_charges": {"method": "Bader's partition of r²SCAN's density in our DFT code, on VASP's structures and spins, in units of e. They are usually much smaller than formal charges.", "by_the_cell's_charge": {"0": {"guest": 1.74, "atom_that_it_replaces": 0.92, "nearest_neighbours": [{"element": "P", "count": 4, "mean_charge": -1.46, "in_the_perfect_crystal": -1.24}]}}}, "second_code": {"method": "Our DFT code repeated the stable states in r²SCAN as single points on VASP's structures and spins, with its own PAW files and its own energies of the elements. It then searched each for a lower electronic state, with the spin free and the atoms held. The structures, the band edges, any change in a larger supercell and any hydrogen-like estimate are taken from the first calculation, so those aren't checked.", "formation_energy_from_the_elements_in_mid_gap": {"VASP_eV": -0.36, "dft_eV": -0.28, "difference_as_percent": 23.0}, "search_by_charge": {"0": "It found no state more than 0.05 eV lower."}}}, "HSE06": {"method": {"name": "HSE06 supercell at one k-point, with the atoms relaxed from where r²SCAN left them after a search in PBEsol, and corrected for its size, with r²SCAN's changes of energy in a larger supercell of 96 atoms, with the 4f electrons of Er held in the core, as many as Er³⁺ has", "program": "Our DFT code, after the semilocal runs in VASP 6.6.1, with our own scripts for the search, the relaxations and the size correction", "known_error": "As it's run here, against 18 measured levels of s and p elements on a site (13 in Si or Ge), this method was 0.08 eV off on average, or 9% of the gap (36% at worst), and mostly too high, where guessing mid-gap is 32% off. That passed our mark. The tests of the method as it's run here weren't blind: the calculation, and our rules for which values count, were refined after results on those cases had been seen, though nothing was fitted to them. Any level at which the 4f shell of Er gains or loses an electron is missing, and so is any charge that needs one."}, "values": {"host_band_gap_eV": 2.29, "stable_charges": [0], "transition_levels": []}, "second_code": {"method": "For a random sample, VASP repeated this study in HSE06 with its own PAW files, from the same structures of r²SCAN's, which it relaxed. It shares the host's gap, the step from the supercell's k-point to the valence-band top, the permittivity and r²SCAN's changes in a larger supercell. It tried only the spins that r²SCAN had, and made no search for a lower state."}}, "DD-RSH-CAM": {"method": {"name": "DD-RSH-CAM supercell at one k-point, with the atoms relaxed from where r²SCAN left them after a search in PBEsol, and corrected for its size, with r²SCAN's changes of energy in a larger supercell of 96 atoms, with the 4f electrons of Er held in the core, as many as Er³⁺ has", "program": "Our DFT code, after the semilocal runs in VASP 6.6.1, with our own scripts for the search, the relaxations and the size correction", "known_error": "As it's run here, against 16 measured levels of s and p elements on a site (13 in Si or Ge), this method was 0.10 eV off on average, or 10% of the gap (42% at worst), and mostly too high, where guessing mid-gap is 31% off. That passed our mark. It gave no value for 2 more. The tests of the method as it's run here weren't blind: the calculation, and our rules for which values count, were refined after results on those cases had been seen, though nothing was fitted to them. Any level at which the 4f shell of Er gains or loses an electron is missing, and so is any charge that needs one."}, "values": {"host_band_gap_eV": 2.38, "stable_charges": [0], "transition_levels": []}, "second_code": {"method": "For a random sample, VASP repeated this study in DD-RSH-CAM with its own PAW files, from the same structures of r²SCAN's, which it relaxed. It shares the host's gap, the step from the supercell's k-point to the valence-band top, the permittivity and r²SCAN's changes in a larger supercell. It tried only the spins that r²SCAN had, and made no search for a lower state."}}}, "agreement": "The functionals r²SCAN, HSE06 and DD-RSH-CAM agree that this defect stays neutral, with no donor or acceptor level. These results aren't independent: the hybrids start from r²SCAN's structures and spins, or from each other's, and try no other charge, and r²SCAN takes HSE06's band edges.", "formation_energy_from_the_elements_in_mid_gap": {"about": "The guest comes from its element at 0 K, and any atom that it replaces returns to its own, so no compound limits their chemical potentials. The Fermi level is in the middle of HSE06's gap, and each method has its own lowest charge there. The elements have r²SCAN's structures and magnetic orders in each method, but for weak moments and moves worth under 0.05 eV, and any change that r²SCAN found in a larger supercell is added in each. Unless it's noted otherwise, the r²SCAN and rev-vdW-DF2 values are VASP's, shifted by our DFT code's difference from it on single points in r²SCAN. The HSE06 value comes from the same code and supercells as its levels, with no dispersion forces. The rev-vdW-DF2 value comes from single points in VASP on r²SCAN's structures and spins, at each charge within 0.5 eV of the lowest in r²SCAN. HSE06's and rev-vdW-DF2's formation energies haven't been checked against measurements. The 4f electrons of Er are held in the core, in the metal too, which may move all these values alike by some tenths of an eV.", "r²SCAN": {"program": "VASP, shifted towards our DFT code", "charge": 0, "energy_eV": -0.28}, "HSE06": {"program": "our DFT code", "charge": 0, "energy_eV": -0.19, "by_charge_with_fermi_level_at_valence_band_top_eV": {"0": -0.19}}, "rev-vdW-DF2": {"program": "VASP, shifted towards our DFT code", "charge": 0, "energy_eV": 0.01}, "agreement": {"on_the_sign": "too near zero to tell", "spread_eV": 0.29, "spread_as_percent_of_the_mean_size": 181}}, "explaining_quantities": {"about": "These are for the first supercell, and the charges that came out stable, except those whose energy is only an estimate. Each functional relaxes from the last one's structure, and stops once it's predicted to gain under 8 meV more (16 in r²SCAN, after its first step), so distances may be a few hundredths of an Å off its own minimum, or still the last one's. One k-point can split bonds that should be equal, by as much as 6% for a soft centre in a narrow gap, and so a splitting of that size doesn't show a real distortion. A guest's move off its site may be false too. Orbitals are Kohn–Sham ones at the supercell's one k-point, which misses the band edges, and count from that functional's own valence-band top with no correction for the cell's charge, so they aren't transition levels. The nearest atoms needn't all be bonded.", "host_band_edges_on_r²SCAN's_structure_with_the_mean_potentials_aligned": {"r²SCAN": {"valence_band_top_eV": 0.0, "conduction_band_bottom_eV": 1.89}, "HSE06": {"valence_band_top_eV": -0.26, "conduction_band_bottom_eV": 2.03}}, "host_static_permittivity_in_r²SCAN_principal_values": [10.9, 10.9, 10.9], "r²SCAN": {"moments_and_shares": "within VASP's atomic spheres", "nearest_atoms_of_the_replaced_atom_Å": {"P": [2.36, 2.36, 2.36, 2.36]}, "by_charge": {"0": {"no_atom_moved_in_this_functional": true, "nearest_atoms_Å": {"P": [2.6, 2.6, 2.61, 2.61]}, "guest_off_its_site_Å": 0.04, "largest_move_of_a_host_atom_Å": 0.26, "the_cell's_moment_μB": 0, "highest_filled_orbital": {"eV": -0.5, "percent_on_the_guest": 18}, "lowest_empty_orbital": {"eV": 2.06, "percent_on_the_guest": 19}}}}, "HSE06": {"moments_and_shares": "Hirshfeld's and Voronoi's, in our DFT code", "nearest_atoms_of_the_replaced_atom_Å": {"P": [2.36, 2.36, 2.36, 2.36]}, "by_charge": {"0": {"nearest_atoms_Å": {"P": [2.64, 2.64, 2.64, 2.64]}, "guest_off_its_site_Å": 0.03, "largest_move_of_a_host_atom_Å": 0.29, "the_cell's_moment_μB": 0, "highest_filled_orbital": {"eV": -0.54, "percent_on_the_guest": 6}, "lowest_empty_orbital": {"eV": 2.5, "percent_on_the_guest": 6}}}}, "DD-RSH-CAM": {"moments_and_shares": "Hirshfeld's and Voronoi's, in our DFT code", "nearest_atoms_of_the_replaced_atom_Å": {"P": [2.37, 2.37, 2.37, 2.37]}, "by_charge": {"0": {"nearest_atoms_Å": {"P": [2.64, 2.63, 2.64, 2.64]}, "guest_off_its_site_Å": 0.04, "largest_move_of_a_host_atom_Å": 0.29, "the_cell's_moment_μB": 0, "highest_filled_orbital": {"eV": -0.52, "percent_on_the_guest": 6}, "lowest_empty_orbital": {"eV": 2.62, "percent_on_the_guest": 6}}}}}, "structure": {"host": {"relaxed_in": "r²SCAN", "relaxed_by": "our DFT code", "cell": {"a": 5.459}, "sites": [["Ga", "3c", 0, 0.5, 0.5], ["Al", "1a", 0, 0, 0], ["P", "4e", 0.25, 0.25, 0.25]], "starting_structure": "an ordered model of a disordered alloy, made by putting other elements into a structure from the Materials Project or the Crystallography Open Database and relaxing it with the learned potential PET-OMat"}, "defect_in_r²SCAN": {"supercell_vectors_Å": [[-5.459, -5.459, 5.459], [-5.459, 5.459, 5.459], [-5.459, 0.0, -10.919]], "the_16_nearest_atoms_from_the_guest_by_charge_Å": {"0": [["P", 1.52, 1.48, 1.5], ["P", -1.5, 1.47, -1.53], ["P", -1.48, -1.56, 1.48], ["P", 1.48, -1.54, -1.5], ["Al", 0.02, 2.74, 2.76], ["Ga", -2.77, -0.05, 2.74], ["Ga", -2.77, 2.74, -0.02], ["Ga", 2.79, 2.74, -0.02], ["Al", 0.0, 2.74, -2.79], ["Ga", 2.77, -0.05, -2.76], ["Ga", 2.78, -0.04, 2.76], ["Ga", -2.77, -0.04, -2.8], ["Al", 0.01, -2.82, 2.76], ["Ga", -2.77, -2.82, -0.02], ["Ga", 2.78, -2.82, -0.02], ["Al", 0.01, -2.81, -2.79]]}}}, "notes": {"on all the methods": ["Charges from +2 to −2 were calculated, in a supercell of 48 atoms whose images lie 9.5 Å apart. There, at one mean-value k-point, away from Γ, VASP relaxed 26 defect structures with PBEsol, and then, with r²SCAN, the best at each charge that the defect held. A relaxation stops, often at its first step in the second functional, once it is predicted to gain under 4 meV more in the first or 8 meV in the second (16 after its first step), and that gain is counted. One that runs out of steps may have up to 50 meV left. The size correction (after Kumagai and Oba) uses a static permittivity of 10.9. Of the structures in PBEsol, 8 began from random distortions, at charges of 0 and −1. Where PBEsol left other forms near the best there, the lowest few were relaxed in r²SCAN too. That stage found no clearly lower state that is counted.", "The 4f electrons of Er are held in the core, so any band edge, level or trapping that they would bring is left out.", "An electron that might trap itself beside it wasn't sought.", "Only the nearest neighbours are listed, so longer bonds may be left out.", "Every value leaves out spin–orbit coupling, which in r²SCAN narrows the host's gap by 0.02 eV (1%).", "The host was relaxed with its symmetry kept. On a coarser k-mesh that both codes took, VASP's gap with the supercell's PAW files differs from our DFT code's in HSE06 by +0.000 eV (+0.0%), and in DD-RSH-CAM by +0.007 eV (+0.3%).", "DD-RSH-CAM's share of exact exchange comes from the electronic permittivity in r²SCAN, and wasn't made self-consistent. Fitted to the screening in the random-phase approximation on r²SCAN's bands, its inverse range is 1.25 Å⁻¹.", "The search can still miss a lower structure. In 91 settled defects of a random sample, twelve further random starting structures at each charge that they held lowered the least energy at some Fermi level by over 0.1 eV in 11, in r²SCAN's first supercell. The median of those falls was 0.4 eV (17% of the gap), and the largest 1.9 eV. Counting unstable charges too, 27 of 424 states fell by over 0.1 eV. This record's values include no such further random structures.", "To scale any error here, 0.1 eV is 4.4% of this crystal's gap in HSE06. The tests and other runs of ours that the methods' notes cite mostly used earlier builds of the programs."], "on r²SCAN": ["Aligned by the mean electrostatic potential, HSE06's valence-band top lies 0.26 eV below r²SCAN's, and its conduction-band bottom 0.14 eV above r²SCAN's, whose gap is 1.89 eV with the supercell's settings. Unless it is said below, a deep level stays put while those edges move, so its depth changes by that edge's shift.", "With r²SCAN, VASP also relaxed the states that are stable or nearly so in a larger supercell, of 96 atoms whose images lie 13.4 Å apart, and corrected them likewise. That changed their energies by +0.05 eV at 0 and +0.06 eV at −1. The results include those changes, while the structures are the first cell's. Any other charge takes the change of the nearest one that was repeated. Counting from the valence-band top, the first cell alone gave no level in the gap.", "The defect is neutral at every Fermi level, with no level in the gap. No negative state was found to be stable in the gap (though the crossing (0/−1) lies only 0.27 eV inside the conduction band).", "At a charge of 0, it has 4 P at 2.60 Å, where Ga had 4 P at 2.36 Å.", "These energies put the crystal 3 meV per atom above its competing phases of other formulas, which is within the functional's error, so it is taken as level with them, which narrows the chemical potentials' range or fixes them.", "With the Fermi level at the valence-band top, the formation energy is 3.74 eV at a charge of +2. By these runs that charge is never stable, and in a larger cell the defect may not keep it.", "At a charge of +1, −1 and −2, where it isn't stable, the last carriers may be the band's own, which only so small a cell holds near the defect.", "The chemical potentials rest on energies at 0 K in r²SCAN, by our DFT code, of the elements, the host and any competing phases, each relaxed within its symmetry and searched for lower magnetic states in small cells. Those phases were picked from lists of known and predicted crystals by earlier calculations and learned potentials' estimates, so one may have been missed. Unmeasured cells that seem to be only the host with a little of the guest weren't counted.", "The formation energy depends only on the difference between the two chemical potentials, and other pairs may give the same.", "In our DFT code's runs too the 4f electrons of Er were held in the core, which can put a potential that is counted from the metal some tenths of an eV off."], "on HSE06": ["Our DFT code then relaxed the perfect cell and five of the defect's structures in HSE06, on the same lattice. The perfect cell's atoms hardly moved. The valence-band top and the gap of 2.29 eV are HSE06's by our DFT code for the crystal's own cell, whose atoms were relaxed likewise, but on a k-mesh and with its symmetry kept. That hardly changed the gap.", "At each structure's end our DFT code searched for a lower electronic state, with the net spin free. The atoms were held in that search, so it can miss a state that is lower only once they have moved. For the states that count it found none more than 0.03 eV lower.", "With r²SCAN, VASP also relaxed the states that are stable or nearly so in a larger supercell, of 96 atoms whose images lie 13.4 Å apart, and corrected them likewise. That changed their energies by +0.05 eV at 0 and +0.06 eV at −1. HSE06 wasn't run in that cell, and its energies at those charges are given the same changes. Any other charge takes the change of the nearest one that was repeated.", "The defect is neutral at every Fermi level, with no level found in the gap. No positive state was found to be stable in the gap (though the crossing (+1/0) lies only 0.43 eV inside the valence band). No negative state was found to be stable in the gap (though the crossing (0/−1) lies only 0.19 eV inside the conduction band).", "Counting from the valence-band top, the study from r²SCAN's energies, in the same gap, has no level in the gap.", "At a charge of 0, it has 4 P at 2.64 Å, where Ga had 4 P at 2.36 Å.", "The defect's own relaxation in HSE06 gained 0.01 eV at +2, 0.01 eV at +1, 0.01 eV at 0, 0.01 eV at −1 and 0.00 eV at −2."], "on DD-RSH-CAM": ["Our DFT code then relaxed the perfect cell and five of the defect's structures in DD-RSH-CAM, on the same lattice. The perfect cell's atoms moved by up to 0.01 Å, which gained 0.01 eV, and the defect's structures were given the same moves beforehand. The valence-band top and the gap of 2.38 eV are DD-RSH-CAM's by our DFT code for the crystal's own cell, whose atoms were relaxed likewise, but on a k-mesh and with its symmetry kept. That widened the gap by 0.01 eV. DD-RSH-CAM's share of exact exchange falls from 100% at short range to 11% at long range, which is the inverse of the crystal's electronic permittivity, and is half way between at 0.4 Å.", "At each structure's end our DFT code searched for a lower electronic state, with the net spin free. The atoms were held in that search, so it can miss a state that is lower only once they have moved. For the states that count it found none more than 0.03 eV lower.", "With r²SCAN, VASP also relaxed the states that are stable or nearly so in a larger supercell, of 96 atoms whose images lie 13.4 Å apart, and corrected them likewise. That changed their energies by +0.05 eV at 0 and +0.06 eV at −1. DD-RSH-CAM wasn't run in that cell, and its energies at those charges are given the same changes. Any other charge takes the change of the nearest one that was repeated.", "The defect is neutral at every Fermi level, with no level found in the gap. No positive state was found to be stable in the gap (though the crossing (+1/0) lies only 0.31 eV inside the valence band). No negative state was found to be stable in the gap (though the crossing (0/−1) lies only 0.14 eV inside the conduction band).", "Counting from the valence-band top, the study from r²SCAN's energies, in HSE06's gap of 2.3 eV, has no level in the gap.", "At a charge of 0, it has 4 P at 2.64 Å, where Ga had 4 P at 2.37 Å.", "In DD-RSH-CAM some of the charge is in a band at a charge of −2, so that state is left out.", "The defect's own relaxation in DD-RSH-CAM gained 0.01 eV at +2, 0.01 eV at +1, 0.01 eV at 0 and 0.01 eV at −1."]}, "run_times": ["HSE06 single point, with a search for lower states, in our DFT code (48 atoms): 141 s on 8 vCPUs (Intel Xeon).", "HSE06 relaxation, with a search for lower states, in our DFT code, 6 runs (48 atoms): 69 to 301 s each on 8 vCPUs (AMD EPYC, Intel Xeon).", "HSE06 band edges of the host in our DFT code, 2 runs (8 atoms): 10 s each on 16 vCPUs (AMD EPYC).", "HSE06 relaxation of the host's own cell in our DFT code (8 atoms): 9 s on 8 vCPUs (AMD EPYC).", "DD-RSH-CAM single point, with a search for lower states, in our DFT code (48 atoms): 514 s on 8 vCPUs (Intel Xeon).", "DD-RSH-CAM relaxation, with a search for lower states, in our DFT code, 6 runs (48 atoms): 118 to 567 s each on 8 vCPUs (AMD EPYC, Intel Xeon).", "DD-RSH-CAM band edges of the host in our DFT code, 2 runs (8 atoms): 17 to 19 s each on 16 vCPUs (Intel Xeon).", "DD-RSH-CAM relaxation of the host's own cell in our DFT code (8 atoms): 35 s on 8 vCPUs (Intel Xeon).", "HSE06 single point of a reference in our DFT code, 2 runs (2 to 4 atoms): 21 to 39 s each on 8 vCPUs (AMD EPYC).", "r²SCAN single point, with a search for lower states, in our DFT code, 2 runs (48 atoms): 33 to 34 s each on 8 vCPUs (AMD EPYC).", "r²SCAN single point of a reference in our DFT code, 2 runs (2 to 4 atoms): 4 to 5 s each on 8 vCPUs (AMD EPYC)."]}